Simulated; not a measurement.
{"formula": "HfTi2Pd", "space_group": "P4mm", "property": "Bader charges", "method": {"name": "r²SCAN, with Bader's analysis of the density", "program": "our DFT code", "known_error": "In our tests on over 100 crystals, our DFT code's and VASP's mean charges of an element differed by 0.01 e in the median, and by about 0.3 e at most, in perchlorates, where our DFT code's match a calculation with all the electrons."}, "notes": ["Sites are numbered by element in the order of the structure's list, and are given only where an element's atoms differ by 0.05 e or more.", "A Bader charge is not an oxidation state: in a salt it's usually smaller, and in an alloy it also counts how the atoms share the space.", "Our own script averages the atoms' charges, and gives any maximum of the density on a bond between two like atoms of a non-metal or metalloid to those atoms.", "Electrons between the atoms, as in an electride, count as an atom's unless the density has a maximum there.", "The values leave out spin–orbit coupling."], "values": {"mean_charges_e": {"Hf": 0.43, "Ti": 0.54, "Pd": -1.51}, "charges_of_unlike_sites_e": {"Ti1": 0.61, "Ti2": 0.47}, "mean_basin_volumes_Å3": {"Hf": 18.9, "Ti": 14.4, "Pd": 22.0}}, "structure": {"cell": {"a": 3.184, "c": 6.872}, "sites": [["Hf", "1a", 0, 0, 0], ["Ti", "1a", 0, 0, 0.4853], ["Ti", "1b", 0.5, 0.5, 0.7303], ["Pd", "1b", 0.5, 0.5, 0.2563]], "relaxed_in": "r²SCAN", "starting_structure": "a calculated one from the Alexandria database"}, "ground_state": {"method": "r²SCAN", "program": "our DFT code", "energy_above_hull_meV_per_atom": 55, "magnetic_order": "none"}, "run_times": {"this_property": ["Our DFT code, r²SCAN single point with Bader charges (4 atoms, 3,072 k-points): 33 s on 4 vCPUs (Intel Xeon)."]}}